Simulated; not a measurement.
{"material": "amorphous SiO₂/largely crystalline HfO₂ with an oxide layer of 75% Sn and 25% Al", "family": "dipole layers between amorphous silica and largely crystalline hafnia", "design": {"dopant": "Sn", "codopant": "Al", "share": 25}, "added_cations_1e14_per_cm2": {"Al": 1.81, "Sn": 5.44}, "method": "Learned potentials made this structure. NEP89 quenched the two films, and PET-MAD relaxed them, and then, with every mass set to 25 u, melted the middle of the stack at 5000 K, held it at 3200 K for 4.5 ps, cooled it to 1400 K in 9 ps and then to 100 K, and relaxed it. r²SCAN at 500 eV (PAW, Γ point, dipole correction) then relaxed it for up to 12 steps, towards 0.12 eV/Å. Atoms tagged 0 stayed where the potentials put them, and those tagged 2 moved as one body. The undoped stacks' and crystalline oxides' values were calculated beforehand in the DFT code, with the same PAW files. A threshold shift is the vacuum step of a blank, which is the same stack with a layer of HfO₂, less this stack's.", "check_against_measurements": "This method missed its check: for six elements, differences between mean shifts were 0.32 V off, where 0.25 was allowed and predicting no change gives 0.44. That supports a large change's direction, and not its size. The other quantities are unchecked. Measured with Al alone, in other stacks: +40 mV for each 10¹⁴/cm² (Suarez-Segovia et al., IEEE Electron Device Letters), and +0.12 V for 0.56 nm of its oxide (Zheng et al., IEEE Transactions on Electron Devices, 2022). No measured shift was compared for Sn.", "limits": "There is no silicon channel, gate metal or fixed charge, and the layer was put at the interface by hand. The potentials have no explicit long-range electrostatics. PET-MAD's energies favour large dipoles more than r²SCAN's do, so it probably exaggerates differences between layers. The slab's free faces can set its gap. The melt's height is fixed by an assumed volume for each oxide, which the added thickness mostly repeats.", "note": "This is one small glass. Its step scatters from glass to glass by 0.6 to 1.2 V, depending on the layer, so only the mean of many is a prediction. A state's shares are as the DFT code divides it among the atoms, and another division would give other shares.", "zero_of_the_shifts": "The blank only adds HfO₂ to HfO₂, which should shift nothing, yet its vacuum step lies 0.26 ± 0.05 V from that of the stack with no layer, for an unknown cause. So the zero of these shifts is unsure by about that much, and those from the blank were mostly more negative than the measured ones.", "threshold_shift_of_all_cells_V": {"mean": 0.015, "standard_error": 0.067, "cells": 117, "mean_from_the_stack_with_no_layer": 0.282}, "r2SCAN": {"vacuum_step_hafnia_less_silica_eV": -0.406, "slab_gap_eV": 0.513, "highest_filled_state_shares": {"O": 0.95, "Si": 0.0, "Hf": 0.05, "Sn": 0.0, "Al": 0.0}, "lowest_empty_state_shares": {"O": 0.56, "Si": 0.05, "Hf": 0.01, "Sn": 0.39, "Al": 0.0}, "threshold_shift_V": -0.39, "largest_force_left_eV_per_angstrom": 2.362, "dopants": {"Al": {"effective_coordination_number": 3.97, "oxygen_bond_angstrom": 1.773, "share_of_its_oxygens_on_Si": 0.12, "share_of_its_oxygens_on_Hf": 0.75}, "Sn": {"effective_coordination_number": 4.7, "oxygen_bond_angstrom": 2.024, "share_of_its_oxygens_on_Si": 0.3, "share_of_its_oxygens_on_Hf": 0.52}}, "Si_O_Si_bridges": 44, "oxygens_on_one_Si": 8, "O_O_bonds": 0}, "structure_from_the_learned_potentials": {"cell_angstrom": [10.5, 10.5, 29.0], "elements": "O Si O O Si O O O Si O O O Si Si O O Si O O Si Si Si O O O O O O O Si Si O O Si O Si Si O Si O O O O O O O Si O O Si O Si O Si O Si O O O Si O O O Si O O Si Si O O O O O O Hf O O Hf O Hf O Hf O O Hf O O O O O O Hf O O Hf Hf O O Hf O Hf O O O O O O Hf Hf Hf O Hf O Hf Hf O Hf O O O O Hf O O O Hf Hf O O Hf O O O Hf O O Hf O O O Hf O O O O O Sn O Sn O Sn O O O Al O Sn Al O O O O O O O Sn Sn", "tags": "11101001111001111000000001101101110011010000100011111010011010010000101122212222121121212211212111112211211111222112112211221221122212111222122111111111111111111111111", "positions_angstrom": [[1.209, 7.467, 10.129], [9.546, 9.855, 11.93], [5.952, 6.139, 9.067], [5.727, 4.44, 7.254], [4.115, 9.036, 11.152], [9.86, 3.636, 5.855], [4.069, 10.345, 7.593], [7.662, 7.726, 10.429], [8.889, 2.232, 13.056], [7.011, 3.902, 9.701], [7.281, 6.561, 12.94], [3.89, 1.062, 5.251], [5.192, 7.603, 6.039], [5.815, 1.118, 10.712], [2.426, 1.689, 12.089], [3.186, 5.85, 9.13], [1.568, 6.117, 9.26], [2.062, 2.992, 5.604], [9.553, 6.292, 6.013], [6.739, 4.906, 8.412], [4.602, 10.347, 6.048], [10.162, 10.208, 6.481], [0.714, 2.523, 7.791], [4.682, 3.587, 5.167], [3.867, 2.398, 7.509], [8.363, 8.972, 12.634], [2.691, 9.817, 10.892], [0.279, 1.008, 5.683], [9.034, 2.412, 9.178], [8.475, 8.647, 9.347], [3.622, 2.554, 5.89], [3.651, 3.686, 13.223], [9.741, 3.069, 14.141], [8.172, 7.458, 11.981], [6.201, 0.14, 6.216], [4.479, 6.776, 8.882], [3.886, 2.187, 12.642], [0.668, 1.191, 10.172], [4.22, 1.172, 8.535], [3.118, 1.426, 9.623], [7.399, 4.626, 5.279], [4.439, 8.884, 5.341], [8.222, 4.952, 7.726], [5.248, 6.187, 5.244], [5.691, 1.274, 9.105], [1.017, 6.368, 7.72], [5.783, 4.693, 5.662], [9.318, 7.638, 8.348], [0.951, 4.852, 10.04], [0.692, 7.522, 11.693], [4.103, 8.326, 12.552], [2.145, 0.829, 10.737], [9.626, 0.838, 12.57], [8.778, 4.847, 6.179], [5.335, 10.153, 11.145], [7.301, 9.563, 6.718], [8.658, 9.953, 5.94], [7.432, 1.848, 13.648], [1.62, 6.513, 12.538], [10.303, 7.266, 7.104], [7.367, 1.44, 10.905], [10.142, 0.188, 8.035], [4.367, 7.405, 7.409], [8.031, 2.831, 10.363], [7.586, 9.566, 8.321], [0.325, 8.695, 6.45], [10.347, 1.604, 8.802], [0.586, 2.57, 6.175], [8.787, 3.27, 11.744], [6.732, 8.081, 6.316], [9.269, 9.702, 10.314], [4.397, 8.014, 9.936], [8.724, 9.438, 21.819], [5.225, 6.716, 22.018], [1.726, 8.19, 23.404], [7.005, 5.493, 20.28], [3.467, 1.794, 23.828], [10.472, 0.353, 22.298], [5.218, 4.186, 21.821], [10.472, 5.602, 22.305], [4.484, 1.122, 13.658], [5.227, 8.189, 23.408], [10.289, 8.585, 16.261], [4.954, 2.7, 18.605], [6.973, 0.352, 22.305], [3.338, 0.132, 20.238], [6.971, 1.791, 23.833], [5.542, 1.924, 16.106], [10.475, 9.485, 23.771], [1.723, 6.715, 22.016], [8.902, 0.713, 18.416], [9.561, 4.1, 15.869], [1.722, 1.466, 22.012], [4.242, 7.771, 16.538], [8.719, 2.938, 23.409], [0.427, 1.423, 18.51], [1.618, 10.168, 18.061], [2.063, 8.723, 14.715], [3.729, 1.707, 17.235], [3.618, 5.232, 19.956], [1.719, 2.937, 23.405], [6.978, 9.485, 23.781], [7.268, 3.412, 18.883], [4.913, 10.431, 17.796], [3.474, 7.046, 23.828], [2.169, 2.527, 18.447], [2.119, 6.149, 17.921], [5.412, 4.262, 19.743], [8.757, 9.615, 19.598], [3.974, 6.705, 18.276], [10.471, 1.791, 23.829], [3.473, 5.602, 22.303], [8.724, 6.716, 22.017], [1.413, 4.521, 18.766], [1.597, 9.106, 19.756], [8.722, 1.468, 22.016], [8.976, 7.306, 16.86], [10.314, 8.29, 19.432], [3.477, 9.488, 23.779], [10.476, 7.043, 23.832], [0.674, 4.179, 16.881], [8.762, 4.593, 19.589], [5.23, 9.436, 21.823], [5.223, 1.464, 22.019], [8.917, 5.483, 17.779], [8.726, 8.189, 23.406], [6.972, 5.601, 22.306], [0.087, 5.438, 20.124], [5.463, 5.263, 17.951], [3.472, 0.352, 22.302], [6.962, 4.234, 23.782], [1.729, 9.437, 21.818], [3.317, 8.106, 19.633], [5.219, 2.94, 23.407], [7.968, 8.635, 18.021], [0.118, 0.256, 20.19], [4.985, 9.627, 19.686], [8.713, 4.188, 21.824], [6.976, 7.042, 23.833], [1.719, 4.186, 21.822], [6.307, 3.504, 17.095], [10.464, 4.234, 23.778], [3.468, 4.237, 23.779], [3.836, 3.718, 16.416], [8.204, 2.737, 16.513], [7.468, 10.447, 15.994], [3.891, 8.154, 14.5], [5.623, 8.007, 18.688], [1.241, 9.924, 16.037], [2.638, 0.832, 15.889], [1.003, 4.563, 12.081], [10.17, 3.143, 19.148], [5.418, 9.411, 14.942], [8.908, 5.866, 15.188], [7.152, 6.173, 14.639], [6.884, 10.337, 20.197], [4.424, 4.568, 14.793], [8.65, 1.007, 16.713], [6.435, 4.595, 15.238], [7.151, 7.446, 15.897], [10.415, 1.023, 16.444], [4.808, 6.385, 14.281], [4.957, 2.293, 11.421], [9.684, 6.832, 11.781], [0.459, 9.07, 12.176], [6.156, 0.737, 14.633], [6.076, 8.892, 16.864]]}, "structure_after_r2SCAN": {"cell_angstrom": [10.5, 10.5, 29.0], "elements": "O Si O O Si O O O Si O O O Si Si O O Si O O Si Si Si O O O O O O O Si Si O O Si O Si Si O Si O O O O O O O Si O O Si O Si O Si O Si O O O Si O O O Si O O Si Si O O O O O O Hf O O Hf O Hf O Hf O O Hf O O O O O O Hf O O Hf Hf O O Hf O Hf O O O O O O Hf Hf Hf O Hf O Hf Hf O Hf O O O O Hf O O O Hf Hf O O Hf O O O Hf O O Hf O O O Hf O O O O O Sn O Sn O Sn O O O Al O Sn Al O O O O O O O Sn Sn", "tags": "11101001111001111000000001101101110011010000100011111010011010010000101122212222121121212211212111112211211111222112112211221221122212111222122111111111111111111111111", "positions_angstrom": [[1.127, 7.227, 10.265], [9.585, 9.751, 11.936], [5.942, 6.127, 9.082], [5.727, 4.44, 7.254], [4.086, 9.09, 11.07], [9.86, 3.636, 5.855], [4.069, 10.345, 7.593], [7.533, 7.822, 10.382], [9.194, 2.24, 12.879], [7.031, 3.927, 9.71], [7.076, 6.65, 12.897], [3.89, 1.062, 5.251], [5.192, 7.603, 6.039], [5.699, 1.314, 10.699], [2.376, 1.602, 12.085], [3.19, 5.829, 9.145], [1.578, 5.999, 9.29], [2.062, 2.992, 5.604], [9.553, 6.292, 6.013], [6.739, 4.906, 8.412], [4.602, 10.347, 6.048], [10.162, 10.208, 6.481], [0.714, 2.523, 7.791], [4.682, 3.587, 5.167], [3.867, 2.398, 7.509], [8.298, 9.001, 12.598], [2.577, 9.74, 10.853], [0.279, 1.008, 5.683], [8.956, 2.309, 9.107], [8.468, 8.649, 9.332], [3.622, 2.554, 5.89], [3.076, 3.772, 13.076], [10.339, 3.242, 13.644], [7.993, 7.512, 11.928], [6.201, 0.14, 6.216], [4.479, 6.776, 8.882], [3.769, 2.331, 12.558], [0.646, 1.228, 10.177], [4.22, 1.172, 8.535], [3.089, 1.357, 9.608], [7.399, 4.626, 5.279], [4.439, 8.884, 5.341], [8.222, 4.952, 7.726], [5.248, 6.187, 5.244], [5.692, 1.379, 9.086], [1.017, 6.368, 7.72], [5.783, 4.693, 5.662], [9.318, 7.638, 8.348], [1.108, 4.618, 10.156], [0.471, 7.279, 11.758], [4.26, 8.404, 12.458], [2.102, 0.766, 10.7], [9.813, 0.769, 12.49], [8.778, 4.847, 6.179], [5.157, 10.362, 11.106], [7.301, 9.563, 6.718], [8.658, 9.953, 5.94], [7.829, 1.994, 13.661], [1.243, 6.182, 12.68], [10.303, 7.266, 7.104], [7.245, 1.59, 11.013], [10.142, 0.188, 8.035], [4.367, 7.405, 7.409], [8.041, 2.829, 10.312], [7.586, 9.566, 8.321], [0.325, 8.695, 6.45], [10.347, 1.604, 8.802], [0.586, 2.57, 6.175], [9.022, 3.219, 11.552], [6.732, 8.081, 6.316], [9.343, 9.631, 10.315], [4.382, 8.064, 9.87], [8.899, 9.584, 21.585], [5.399, 6.861, 21.784], [1.9, 8.335, 23.17], [7.186, 5.607, 20.031], [3.641, 1.94, 23.594], [10.646, 0.499, 22.064], [5.392, 4.332, 21.587], [10.646, 5.748, 22.07], [4.749, 1.776, 13.661], [5.402, 8.334, 23.174], [10.544, 8.72, 16.082], [5.135, 2.766, 18.436], [7.147, 0.497, 22.071], [3.561, 0.24, 19.953], [7.145, 1.937, 23.599], [5.8, 1.843, 16.123], [10.649, 9.63, 23.537], [1.897, 6.861, 21.782], [9.059, 0.874, 18.142], [9.794, 4.24, 15.911], [1.896, 1.611, 21.778], [4.502, 7.728, 16.259], [8.893, 3.084, 23.175], [0.576, 1.667, 18.251], [1.878, 10.429, 17.813], [2.198, 9.028, 14.431], [3.858, 1.596, 17.277], [3.743, 5.311, 19.752], [1.894, 3.083, 23.171], [7.152, 9.631, 23.547], [7.443, 3.567, 18.619], [5.044, 10.368, 17.592], [3.649, 7.191, 23.594], [2.396, 2.573, 18.477], [2.297, 6.052, 17.662], [5.608, 4.342, 19.544], [8.944, 9.802, 19.366], [4.097, 6.752, 18.086], [10.646, 1.936, 23.595], [3.647, 5.748, 22.069], [8.898, 6.861, 21.783], [1.697, 4.595, 18.855], [1.775, 9.316, 19.518], [8.896, 1.614, 21.781], [9.242, 7.482, 16.712], [10.514, 8.481, 19.053], [3.651, 9.633, 23.545], [10.65, 7.188, 23.598], [0.85, 3.915, 16.914], [8.95, 4.686, 19.425], [5.404, 9.582, 21.589], [5.397, 1.61, 21.785], [9.229, 5.525, 17.488], [8.9, 8.335, 23.171], [7.146, 5.746, 22.072], [0.241, 5.628, 19.9], [5.538, 5.313, 17.748], [3.646, 0.497, 22.068], [7.137, 4.379, 23.548], [1.903, 9.582, 21.584], [3.422, 8.19, 19.37], [5.393, 3.085, 23.173], [8.146, 8.759, 17.783], [0.288, 0.421, 19.921], [5.175, 9.618, 19.51], [8.888, 4.334, 21.59], [7.151, 7.187, 23.599], [1.894, 4.332, 21.588], [6.389, 3.576, 16.886], [10.639, 4.379, 23.544], [3.642, 4.382, 23.545], [4.053, 3.623, 16.267], [8.38, 2.882, 16.242], [7.696, 10.484, 15.716], [3.959, 8.241, 14.387], [5.788, 8.013, 18.461], [1.42, 10.168, 15.808], [2.837, 1.07, 15.666], [1.183, 4.338, 12.145], [10.354, 3.232, 19.197], [5.517, 9.565, 14.729], [9.185, 5.919, 14.949], [7.463, 6.16, 14.547], [7.056, 10.421, 19.926], [4.319, 4.616, 14.717], [8.793, 1.122, 16.446], [6.357, 4.811, 15.047], [7.384, 7.492, 15.714], [10.536, 1.17, 16.113], [3.867, 6.276, 13.842], [4.753, 2.518, 11.276], [9.44, 6.763, 11.696], [0.393, 8.827, 12.255], [6.339, 0.88, 14.521], [6.278, 8.93, 16.661]]}, "run_times": ["melt and quench of 2 cells with the learned potential PET-MAD, 64 runs (167 atoms): 3,048 to 6,376 s each on 4 vCPUs (AMD EPYC, Intel Xeon).", "r²SCAN relaxation, 128 runs (167 atoms): 121 to 1,069 s each on 16 vCPUs (AMD EPYC, Intel Xeon).", "HSE06 single point, 2 runs (167 atoms): 649 to 962 s each on 16 vCPUs (Intel Xeon)."]}